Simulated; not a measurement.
{"formula": "AlWO4", "space_group": "C2/m", "property": "point defect", "of": {"defect": "interstitial H"}, "method": {"name": "HSE06 supercell at one k-point, with the atoms held where r²SCAN left them after a search in PBEsol, and corrected for its size", "program": "VASP 6.6.1, with our DFT code for the band gap and the permittivities, and pydefect 0.10.1 for the correction", "known_error": "This sort of defect wasn't checked systematically, but donors' levels deeper than 0.1 eV were 0.3 eV from measured ones on average, and anion vacancies' 0.5 eV."}, "notes": ["Charges from +1 to −1 were calculated, in a supercell of 96 atoms whose images lie 10.8 Å apart. There, at one mean-value k-point, away from Γ, VASP relaxed 14 defect structures with PBEsol, and then, with r²SCAN, the best at each charge that the defect held. A relaxation stops, often at its first step in the second functional, once it is predicted to gain under 4 meV more in the first or 8 meV in the second, and that gain is counted. One that runs out of steps may have up to 50 meV left. The size correction (after Kumagai and Oba) uses a static permittivity of 9 to 31 by axis.", "Only its likeliest places were calculated, so a lower one may have been missed. Only the nearest neighbours are listed, so longer bonds may be left out.", "The remaining notes are on the crystal's structure and ground state.", "The gap in r²SCAN is typically 20 to 30% too narrow, by our tests."], "caution": "Some of these results are doubtful; see the notes after them.", "values": {"host_band_gap_eV": 2.34, "stable_charges": [1, 0], "further_charges_may_be_stable": true, "transition_levels": [{"charges": "+1/0", "above_valence_band_eV": null, "below_conduction_band_eV": null}]}, "structure": {"cell": {"a": 9.112, "b": 5.72, "c": 4.56, "beta": 92.32}, "sites": [["Al", "4i", 0.2395, 0, 0.511], ["W", "4g", 0, 0.2721, 0], ["O", "4i", 0.0978, 0, 0.8001], ["O", "4i", 0.3851, 0, 0.2226], ["O", "8j", 0.1503, 0.2539, 0.3021]], "relaxed_in": "r²SCAN", "starting_structure": "a measured one from the Crystallography Open Database"}, "ground_state": {"method": "r²SCAN", "program": "our DFT code", "energy_above_hull_meV_per_atom": 0, "magnetic_order": "none"}, "notes_on_the_results": {"notes": ["VASP then ran HSE06 on two of the defect's structures and on the perfect cell, with the atoms held. Those are the states that were stable in r²SCAN or might become so, and the hybrid hasn't tested any other charge. The valence-band top is the perfect cell's highest level, moved by r²SCAN's step from its k-point to the true top, and the gap of 2.3 eV is HSE06's by our DFT code. These values leave out spin–orbit coupling, which narrows the ground state's gap by 0.02 eV.", "As the Fermi level rises through the gap, the defect's charge goes from +1 to 0. (+1/0) isn't settled: at a charge of 0, the study in r²SCAN, with self-interaction taken out, traps its electron, and the hybrid binds it less than that study does, and by under 0.6 eV if at all, on a structure from that study. It isn't known whether the defect can turn negative.", "Counting from the valence-band top, the study from r²SCAN's energies, in the same gap, has (+1/0) at 1.59 eV. That study's energy at a charge of 0 isn't plain r²SCAN's, whose self-interaction tends to spread a carrier. The trapped electron's energy is taken from its orbital, as calculated in the same structure without that carrier.", "At a charge of +1, it has 1 O at 0.99 Å.", "With self-interaction taken out, the study in r²SCAN traps an electron 0.75 eV from the conduction-band bottom, at a charge of 0. Methods can differ by half an eV or more on such a carrier, even on one structure.", "These further numbers aren't settled. A state at a charge of 0 isn't counted, since a carrier is bound less than in r²SCAN with its self-interaction taken out. If it is counted, then by HSE06's own states, at +1 and 0, (+1/0) lies 0.45 eV below the conduction-band bottom. The energy of so spread an electron depends on the cell. At its one k-point, the perfect crystal's lowest empty level lies 0.00 eV above the conduction-band bottom, and the electron gains up to 0.14 eV by exchange with itself.", "No starting structure put a second electron into the first one's distortion, so a state with two may lie lower than any here, which would deepen its level or add one."]}, "run_times": {"this_property": ["Our DFT code, r²SCAN single point (12 atoms, 80 k-points): 4 s on 4 vCPUs (AMD EPYC).", "Our DFT code, HSE06 single point with band energies (12 atoms, 126 k-points, bands at 4 k-points): 43 s on 16 vCPUs (AMD EPYC).", "Our DFT code, r²SCAN single point with band energies (12 atoms, 189 k-points, bands at 4 k-points): 7 s on 4 vCPUs (AMD EPYC).", "Our DFT code, r²SCAN DFPT Γ-point phonons, permittivity and Born charges with their ground state (12 atoms, 192 k-points, 256-point k-mesh for the field's response in a reduced basis): 5.9 min on 16 vCPUs (AMD EPYC).", "pydefect, finite-size charge corrections, 24 runs: 2 to 3 s each on 4 vCPUs, summing to 59 s.", "Its runs, timed or not, include those on the perfect crystal, and the semilocal search for the defect's structures."]}}